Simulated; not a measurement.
{"formula": "CaSc2Au3", "space_group": "P4/mmm", "property": "plasma frequency and Fermi velocity", "method": {"name": "r²SCAN", "program": "The DFT code and BoltzTraP2 26.3.1", "known_error": "In our tests on 28 metals, its plasma frequencies missed the measured ones by 13% in the median and were mostly too high, most of all in the magnets Fe and FeSn, at 1.7 and 2.6 times the measured."}, "notes": ["BoltzTraP2 interpolated the bands from 2610 irreducible k-points. The sums over the Fermi surface are at 300 K, without spin–orbit coupling. The plasma frequency is Drude's, unscreened. All electrons are taken to have one mean free path λ, which isn't calculated. Correlations that make electrons heavier are left out."], "structure": {"cell": {"a": 3.45, "c": 10.42}, "sites": [["Ca", "1a", 0, 0, 0], ["Sc", "2g", 0, 0, 0.3396], ["Au", "1d", 0.5, 0.5, 0.5], ["Au", "2h", 0.5, 0.5, 0.1986]], "relaxed_in": "r²SCAN", "starting_structure": "a calculated one from the Alexandria database"}, "values": {"plasma_frequency_eV": 5.0, "rms_fermi_velocity_1e5_m_per_s": 5.84, "resistivity_times_mean_free_path_1e-16_ohm_m2": 12.3, "lowest_plasma_frequency_eV": 3.17, "highest_plasma_frequency_eV": 5.7, "resistivity_times_mean_free_path_along_best_axis_1e-16_ohm_m2": 10.0, "resistivity_times_mean_free_path_along_worst_axis_1e-16_ohm_m2": 22.4}, "ground_state": {"method": "r²SCAN", "program": "dft", "energy_above_hull_meV_per_atom": 7, "magnetic_order": "none"}, "notes_on_the_results": {"notes": ["The plasma frequency is 5.70 eV in the ab plane and 3.17 along c, with a root mean square of 5.00. On their own k-mesh, these sums have 0.58 states per eV and atom at the Fermi level.", "The resistivity times λ is 10.0 × 10⁻¹⁶ Ω m² in the ab plane and 22.4 along c, with a harmonic mean of 12.3."]}, "run_times": {"this_property": ["r²SCAN single point with band energies, 2 runs (6 atoms, 384 k-points): 13 s (bands at 72 k-points) and 16 s (bands at 168 k-points) on 4 vCPUs (AMD EPYC).", "r²SCAN single point with band energies, 8 runs (6 atoms, 384 k-points): from 10 s (bands at 385 k-points) to 18 s (bands at 1,305 k-points) on 16 vCPUs (AMD EPYC), summing to 1.8 min.", "BoltzTraP2, band interpolation and Boltzmann transport, 5 runs (6 atoms, 6 bands): from 7 s (72 irreducible k-points) to 47 s (2,610 irreducible k-points) on 4 vCPUs (AMD EPYC), summing to 82 s.", "Together these used 36 vCPU-minutes."]}}